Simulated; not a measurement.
{"formula": "Ni3Cu", "space_group": "P6_3/mmc", "property": "magnetocrystalline anisotropy and orbital moments", "method": {"name": "r²SCAN with spin–orbit coupling, in the projected form, by second variation, summed by tetrahedra, without the spins' canting", "program": "dft", "known_error": "On 20 ferromagnetic metals in our tests, given their measured structures and orders, it had the measured easy direction for 16 and the anisotropy constant within a factor of two for 10, but another order can reverse its sign. r²SCAN has no unique form for spins that can tilt. On 60 random magnets with small cells, in the DFT code but with smearing, older PAW data and coarser k-meshes, the spin–orbit part in its multicollinear form, which we trust less, differed from the projected form's by a median of 21%, and had the other sign for 6."}, "notes": ["The anisotropy is for 0 K, and includes the dipolar energy. We haven't tested the orbital moments against measurements.", "The remaining notes are on the crystal's structure and ground state.", "r²SCAN can give a metal moments that are too large, or that the real one lacks, and can choose the wrong order."], "caution": "The crystal's structure or ground state is in some doubt; see the notes after the results.", "structure": {"cell": {"a": 4.935, "c": 4.069}, "sites": [["Ni", "6h", 0.8346, 0.6692, 0.25], ["Cu", "2c", "1/3", "2/3", 0.25]], "relaxed_in": "r²SCAN", "starting_structure": "a calculated one from the Alexandria database"}, "values": {"anisotropy_constant_MJ_per_m3": -0.28, "anisotropy_energy_meV_per_magnetic_atom": -0.025, "easy_plane_at_right_angles_to": "c", "direction_is_clear_of_the_k_point_error": true, "field_that_turns_it_out_of_the_plane_T": 1.4, "spin_magnetisation_T": 0.51, "orbital_moments_μB": {"spins along c": {"Ni": 0.047}, "spins along a": {"Ni": 0.046}}}, "ground_state": {"method": "r²SCAN", "program": "dft", "energy_above_hull_meV_per_atom": 67, "magnetic_order": "ferromagnetic"}, "notes_on_the_results": {"notes": ["Spin–orbit coupling is added to the collinear state by second variation. In r²SCAN the spin moments within atomic spheres are Ni 0.68 μB.", "The spins lie in the plane at right angles to c. Along c they cost 0.0248 meV per magnetic atom more, so K = −0.278 MJ/m³, to within about 0.036 from the k-points and how they are summed.", "In meV per magnetic atom, the energy along a less that along c is made of −0.0223 from spin–orbit coupling in second variation with smearing, −0.0026 from removing the smearing and +0.0001 from the dipolar fields between the atoms (without a sample's shape). Half the change in each element's spin–orbit energy is Ni −0.0189, Cu −0.0028. That splits what two elements cause together equally between them, and would add up to the first part if second order were exact.", "Orbital moments are means over a site's atoms, projected on orthogonalised (Löwdin) atomic orbitals, in second variation, and positive where parallel to the atom's spin.", "As a magnet it has no easy axis, and so no magnetic hardness.", "The dipolar part is summed over the spin density of the run without spin–orbit coupling. It leaves out each atom's field on itself, taking an atom to be all the points that lie nearest to it.", "In its projected form, r²SCAN sees the spin density only along the direction that is being tested, so a tilt of the spins away from that direction has no exchange field. Symmetry lets the spins cant when they lie along some of these directions. The projected form leaves out the energy of that canting, which can exceed the whole anisotropy, and reverse its sign.", "The finest k-mesh has 15,552 points. The directions' energies are summed on it by tetrahedra, which have no smearing but converge more slowly with the k-mesh. The density, the spin and orbital moments and the elements' shares have a Gaussian smearing of 0.1 eV. The PAW data and the cutoff, of 528 eV, are the defaults of the DFT code.", "The remaining notes are on the crystal's structure and ground state.", "Another structure of this formula, one from Alexandria in space group R-3m, lies 41 meV per atom below the crystal."]}, "run_times": {"this_property": ["r²SCAN single point (8 atoms, 576 k-points, spin-polarised): 17 s on 4 vCPUs (Intel Xeon).", "NumPy and SciPy, dipolar sum over the spin density: 3 s on 4 vCPUs (Intel Xeon).", "r²SCAN single point with force-theorem magnetic anisotropy, continued from the converged state, 2 runs (8 atoms, 576 k-points, spin-polarised): 2.0 min (4,608-point k-mesh for the non-self-consistent bands) and 3.6 min (15,552-point k-mesh for the non-self-consistent bands) on 4 vCPUs (Intel Xeon).", "Together these used 24 vCPU-minutes."]}}